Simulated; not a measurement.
{"formula": "Sr3FeGe2O9", "space_group": "P-3m1", "property": "electric field gradients and quadrupole couplings", "method": {"name": "r²SCAN+U (U = 2.5 eV on Fe)", "program": "dft", "known_error": "In our tests on 74 crystals, none a known magnet or with a U, 83 quadrupole couplings lay typically 10% from the measured ones, but small ones can be far off, and in four salts with nearly degenerate d orbitals Fe's Mössbauer splittings were mostly 1.6 to 3 times too large."}, "notes": ["The gradients are for atoms at rest. Vzz is the tensor's principal value of largest size. A coupling is the size of eQVzz/h, for the isotope's tabulated quadrupole moment Q (Stone, IAEA, INDC(NDS)-0833, 2021). A site's number counts its element's sites in the structure's order.", "The gradients are those of the magnetic state, whose order, uneven filling of the orbitals or slight distortion can give a site a gradient or an asymmetry that the structure's symmetry forbids. Where it makes a site's atoms differ, the largest is given. An NQR line leaves out the hyperfine field of that order, which would split it.", "The remaining notes are on the crystal's structure and ground state.", "r²SCAN+U can choose the wrong magnetic order, or give one to a crystal that really has none."], "caution": "Some of these results are doubtful; see the notes after them.", "values": {"sites": {"Sr1": {"Vzz_1e21_V_per_m2": -0.03}, "Sr2": {"Vzz_1e21_V_per_m2": 0.17, "asymmetry": 0.0, "isotope": "87Sr", "quadrupole_coupling_size_MHz": 1.28, "highest_NQR_line_MHz": 0.213}, "Fe": {"Vzz_1e21_V_per_m2": 0.09, "asymmetry": 0.0}, "Ge": {"Vzz_1e21_V_per_m2": -0.33, "asymmetry": 0.0, "isotope": "73Ge", "quadrupole_coupling_size_MHz": 1.58, "highest_NQR_line_MHz": 0.263}, "O1": {"Vzz_1e21_V_per_m2": 12.5, "asymmetry": 0.03, "Vzz_axis": "towards a neighbouring Ge", "isotope": "17O", "quadrupole_coupling_size_MHz": 7.73, "highest_NQR_line_MHz": 2.32}, "O2": {"Vzz_1e21_V_per_m2": 12.4, "asymmetry": 0.01, "Vzz_axis": "along its bonds to Fe and Ge", "isotope": "17O", "quadrupole_coupling_size_MHz": 7.65, "highest_NQR_line_MHz": 2.29}}}, "structure": {"cell": {"a": 5.41, "c": 6.653}, "sites": [["Sr", "1a", 0, 0, 0], ["Sr", "2d", "1/3", "2/3", 0.3365], ["Fe", "1b", 0, 0, 0.5], ["Ge", "2d", "1/3", "2/3", 0.8369], ["O", "3e", 0.5, 0, 0], ["O", "6i", 0.1699, 0.8301, 0.6697]], "relaxed_in": "r²SCAN+U (U = 2.5 eV on Fe)", "starting_structure": "a calculated one from the Alexandria database"}, "ground_state": {"method": "r²SCAN+U", "program": "dft", "energy_above_hull_meV_per_atom": 73, "magnetic_order": "ferromagnetic"}, "notes_on_the_results": {"notes": ["By Löwdin's projections, O1's p orbital along the axis of Vzz holds 1.48 electrons, and the two across it 1.78 each on average; O2's p orbital along the axis of Vzz holds 1.49 electrons, and the two across it 1.77 each on average. These counts move charge from anions to cations, so they compare only between sites with like neighbours, and to about 0.03 electron. In our tests such counts followed large changes of a gradient, but not always those of about 10%.", "At Sr1, Sr2, Fe and Ge, a coarser mesh of k-points may change the gradient by up to a quarter, or by 0.04 × 10²¹ V/m² where it is small.", "At Sr1 the asymmetry comes out as 0.00, and 87Sr's coupling and highest NQR line as 0.204 and 0.034 MHz. Only Vzz is given as a value, and it shows only that the gradient is near zero, since in a metal so small a one may be mostly the k-mesh's noise.", "The remaining notes are on the crystal's structure and ground state.", "The electrons with a U may settle in several states, and this is the lowest that a search found in this cell.", "The ground state's Fermi level lies about 0.4 eV below a gap of about 1.7 eV, with 1 hole between them for every 15 atoms.", "The crystal comes out as a metal with its U, which suits insulators: a U favours moments, and an order of charges or orbitals that would open a gap can be missed."]}, "run_times": {"this_property": ["r²SCAN+U single point with electric field gradients, 2 runs (15 atoms, spin-polarised): 14 s (486 k-points) and 35 s (1,152 k-points) on 16 vCPUs (AMD EPYC).", "r²SCAN+U single point (15 atoms, 486 k-points, spin-polarised): 19 s on 16 vCPUs (AMD EPYC).", "Together these used 18 vCPU-minutes."]}}